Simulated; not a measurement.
{"formula": "Ni3TeO6", "space_group": "R3", "property": "sound speeds, the Debye temperature, and rough estimates of the thermal conductivity", "method": {"name": "Christoffel's equation for sound, starting from the crystal as relaxed in revPBE+D3", "program": "dft", "run_in": "revPBE+D3", "by_quantity": ["Debye temperature, longitudinal speed of sound, transverse speed of sound: revPBE+D3, from the elastic constants"], "in_general": "The elastic constants, from strained cells in the ground state's own method, give the speeds and the Debye temperature. Cahill's model gives the conductivity of a glass, and Slack's formula a rough one for the crystal, with no scattering calculated and the anharmonicity guessed from Poisson's ratio. In our test on 51 measured crystals, with r²SCAN's elastic constants, Slack's was typically off by a factor of 2.6, either way. The ground state's own program gives the stresses. Our own scripts fit the elastic constants to them, and apply the published formulas."}, "caution": "Some of these results are doubtful; see the notes after them.", "values": {"longitudinal_sound_speed_of_a_polycrystal_in_km/s": 6.58, "shear_sound_speed_of_a_polycrystal_in_km/s": 3.38, "Debye_mean_of_the_sound_speeds_in_km/s": 3.79, "highest_sound_speed_in_any_direction_in_km/s": 6.75, "lowest_sound_speed_in_any_direction_in_km/s": 3.29, "acoustic_impedance_of_a_polycrystal_in_MRayl": 41.6, "Debye_temperature_from_the_elastic_constants_in_K": 515, "least_lattice_thermal_conductivity_at_300_K_by_Cahill's_model_in_W/(m_K)": 1.26, "lattice_thermal_conductivity_at_300_K_by_Slack's_formula_in_W/(m_K)": 7.2}, "structure": {"cell": {"a": 5.128, "c": 13.83}, "sites": [["Ni", "3a", 0, 0, 0], ["Ni", "3a", 0, 0, 0.2029], ["Ni", "3a", 0, 0, 0.4951], ["Te", "3a", 0, 0, 0.6951], ["O", "9b", 0.0278, 0.6783, 0.7634], ["O", "9b", 0.0323, 0.3669, 0.2667]], "relaxed_in": "revPBE+D3", "starting_structure": "a measured one from the Crystallography Open Database"}, "notes_on_the_results": {"notes": ["Sound, from the elastic constants by the DFT code's revPBE+D3: in a polycrystal 6.58 km/s lengthwise and 3.38 in shear, from a bulk modulus of 177 GPa, a shear modulus of 72.4 GPa and a density of 6.32 g/cm³. Its acoustic impedance is 41.6 MRayl.", "The three waves' speeds in km/s are 6.74, 3.46 and 3.37 along a; 6.19, 3.43 and 3.43 along c. Over all directions they range from 3.29 to 6.75.", "Debye temperature: 515 K, from a mean speed of 3.79 km/s, which is over the single crystal's directions and weights the slowest waves most.", "Cahill's model gives 1.26 W/(m K) at 300 K for the conductivity that its lattice would have as a glass, which is roughly the least that it could have.", "Slack's formula gives 7.2 W/(m K) at 300 K, for 10 atoms in the primitive cell and a Grüneisen parameter of 1.91, which is only guessed from Poisson's ratio, 0.32. No scattering of phonons was calculated."], "on_the_method": {"caveats": ["D3's coefficients change steeply with this crystal's size, which may have given it a false cell, energy, modulus or magnetic order."]}}, "run_times": {"this_calculation": ["revPBE+D3 relaxation in a fixed cell for the elastic constants, 5 runs (10 atoms, 13×13×13 k-mesh, spin-polarised): from 74 s (2 steps) to 9.2 min (6 steps) on 16 vCPUs (AMD EPYC), summing to 30 min."]}}